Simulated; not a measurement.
{"fragment": "AlH2F", "formula": "AlH2F", "face": "Ru(0001)", "about": "Part of a network of reactions for the thermal atomic layer deposition of Ru on itself. The slab was cut from the crystal at rev-vdW-DF2's lattice (a = 2.711, c = 4.276 Å), and is 6.4 Å thick, with its lowest 50% of atoms held. In rev-vdW-DF2's tests of this slab with Cl, CO and an adatom, a finer k-mesh than the energies' moved an energy of adsorption by up to 0.01 eV (0.5%), a wider cell (where the site was the same) by 0.01 eV (0.6%), and more held layers by 0.07 eV (3.3%), where the percentages are of those energies' mean size.", "method": "Plane-wave PAW DFT. rev-vdW-DF2 made the structures and vibrations, from starts that learned potentials proposed, and r²SCAN+rVV10, optB88-vdW and RPBE are single points on those structures. optB88-vdW is close kin to rev-vdW-DF2, so their agreement shows little, and RPBE has no dispersion, so it binds large fragments too weakly. A star marks what is adsorbed. Each fragment is alone in its cell on a clean face, where a film that grows is crowded and rough. Energies are electronic, with no zero-point energy unless they say so. The slab is Ru64, with its lowest 32 atoms held, in a cell of 1.02 nm² by 22.5 Å, with a dipole correction. Its k-mesh is 2×2 shifted for structures and 3×3 shifted for energies, which are extrapolated from a Gaussian smearing of 0.2 eV. Each energy had a search for lower electronic states. rev-vdW-DF2's also tested for a magnet, and the other methods have spin only where it found one. Free molecules and solids were relaxed in rev-vdW-DF2 too, in cells and meshes of their own, and each method has one cutoff for them and the slab. Atoms count as bonded within 1.22 times the sum of their covalent radii plus 0.1 Å, and hollows of different stacking aren't told apart. Wavenumbers are with the slab held still, so by the reduced mass the stretch of a bond to one of its atoms is too low, by up to about half where that atom is much the lighter.", "search": "The learned potential PET-MAD relaxed 40 starts, which were made by docking it at random sites. It then tried 16 changes to the lowest. Another learned potential relaxed 96 more starts. DFT relaxed 2 of the proposed structures.", "known_errors": ["Against 9 binding energies of H, O and small molecules on Ru, Rh and Ir, derived from measurements, the mean absolute error was 0.33 eV (29% of the mean size) in rev-vdW-DF2, 0.49 (43%) in r²SCAN+rVV10, 0.33 (29%) in optB88-vdW and 0.29 (25%) in RPBE. In rev-vdW-DF2, all of them were too strong. RPBE's error is mostly that of NH₃ and two alkanes, which it binds too weakly or not at all. In rev-vdW-DF2, 7 differences between them of over 0.2 eV (0.61 on average) were 25% off, and 100% had the right sign. So rev-vdW-DF2 missed our pass mark (0.2 eV and 25%, with differences under 50% off and 85% right in sign). Trends between faces are barely tested. No measured case had a halogen, a precursor or a large ligand, or was on Mo or a compound.", "In all 26 whole reactions that were checked against tabulated enthalpies (of metal halides, carbonyls and RuO₄), all four methods put the way from the gaseous precursor to the film too far uphill, by a mean 1.6 to 1.9 eV a molecule (47% to 57% of the mean size). Their spread doesn't show this error, and how it's shared among the steps is unknown.", "A random 75 early fragments were searched again, about three times as hard and from another seed. In rev-vdW-DF2 that found a state over 0.1 eV lower (3% of a mean formation energy) in 6 of them, by at most 0.8 eV. The larger ones among them had had about 50 to 65 starts on PET-MAD, where later ones have 112."], "first_starts_that_became_something_else_on_PET-MAD": {"AlF* + 2 H*": 9, "AlHF* + H*": 4}, "adsorption_energy_eV": {"reaction": "AlH2F(g) → AlH2F*", "rev-vdW-DF2": -3.51, "r²SCAN+rVV10": -4.02, "optB88-vdW": -3.36, "RPBE": -2.93, "range": "1.09 eV, 32% of their mean size (0.66 eV without RPBE)", "signs": "agree"}, "formation_energy_eV": {"reaction": "Al(solid) + HF(g) + 0.5 H2(g) → AlH2F*", "rev-vdW-DF2": -3.95, "r²SCAN+rVV10": -4.35, "optB88-vdW": -4.03, "RPBE": -3.35, "range": "1.00 eV, 26% of their mean size (0.40 eV without RPBE)", "signs": "agree"}, "desorption": {"about": "Whole, by detailed balance with an ideal gas, assuming that every collision sticks with no barrier, on 15 sites a nm². It may react sooner. The adsorbate's atoms vibrate harmonically on a rigid slab, with imaginary modes and those under 50 cm⁻¹ raised to that, which understates the entropy of what is loosely bound.", "°C": [200, 300, 400], "rev-vdW-DF2_zero_point_change_on_adsorbing_eV": 0.04, "free_energy_of_adsorption_at_10_Pa_eV": {"rev-vdW-DF2": [-2.26, -2.01, -1.77], "r²SCAN+rVV10": [-2.77, -2.52, -2.28], "optB88-vdW": [-2.11, -1.86, -1.61], "RPBE": [-1.68, -1.43, -1.18]}, "log10_rate_constant_per_s": {"rev-vdW-DF2": [-20.0, -13.7, -9.2], "r²SCAN+rVV10": [-25.5, -18.2, -13.1], "optB88-vdW": [-18.4, -12.3, -8.1], "RPBE": [-13.8, -8.5, -4.9], "range": [11.7, 9.7, 8.2], "range_without_RPBE": [7.1, 5.9, 5.0]}}, "in_rev-vdW-DF2": {"bonded": "Al to 3 Ru; H to 1 Ru (×2)", "bonds_to_the_slab_Å": {"Al1–Ru(s)": [2.52, 2.52, 2.56], "H3–Ru(s)": [1.68], "H4–Ru(s)": [1.68]}, "own_bonds_Å": {"Al1–F2": 1.66, "Al1–H3": 1.93, "Al1–H4": 1.93}, "bader_charge_e": 0.51, "bader_charges_e": {"Al1": 2.12, "F2": -0.87, "H3": -0.37, "H4": -0.37}, "work_function_eV": {"clean": 5.3, "with_it": 5.73}, "d_band_centre_of_the_bonded_atoms_when_clean_eV": -1.46, "largest_move_of_a_slab_atom_Å": 0.08, "wavenumbers_cm-1": "80 90 168 209 245 358 365 727 748 830 1707 1715", "poses_and_their_eV_above_it_on_the_structures_mesh": [["Al to 3 Ru; H to 1 Ru (×2)", 0.0], ["Al to 3 Ru; H to 1 Ru (×2)", 0.04]], "structure_Å": "Al1 0.00 0.00 1.98; F2 -0.15 -0.09 3.63; H3 1.72 -0.82 1.70; H4 0.15 1.90 1.71; Ru(s) 1.40 -0.81 0.05; Ru(s) 0.00 1.63 0.06; Ru(s) -1.43 -0.82 0.02"}, "run_times": ["a search for a fragment's poses with the learned potential PET-MAD (68 atoms): 283 s on 16 vCPUs (Intel Xeon).", "relaxations with a learned potential, and not DFT (68 atoms): 9 s on one shared H100.", "rev-vdW-DF2 relaxation of a slab, 3 runs (64 to 68 atoms): 29 to 124 s each on 16 vCPUs (AMD EPYC, Intel Xeon).", "rev-vdW-DF2 single point on a slab, with a search for lower electronic states, 3 runs (64 to 68 atoms): 16 to 508 s each on 16 vCPUs (AMD EPYC, Intel Xeon).", "r²SCAN+rVV10 single point on a slab, with a search for lower electronic states, 2 runs (64 to 68 atoms): 130 to 500 s each on 16 vCPUs (AMD EPYC, Intel Xeon).", "optB88-vdW single point on a slab, with a search for lower electronic states, 2 runs (64 to 68 atoms): 32 to 67 s each on 16 vCPUs (AMD EPYC).", "RPBE single point on a slab, with a search for lower electronic states, 2 runs (64 to 68 atoms): 24 to 119 s each on 16 vCPUs (AMD EPYC, Intel Xeon).", "rev-vdW-DF2 force constants of an adsorbate by finite differences in the DFT code (68 atoms): 248 s on 16 vCPUs (AMD EPYC)."]}